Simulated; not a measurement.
{"formula": "BaSr2MnS4", "space_group": "Cmcm", "property": "magnetic ground state among collinear orders", "method": {"name": "r²SCAN+rVV10", "program": "dft", "known_error": "On insulators without a U in our tests, it told rightly whether a magnet has a net moment or is an antiferromagnet in 124 of 135, missed measured ordered moments by 0.4 μB on average, and gave an order to 9 of 22 that really have none. Its competing phases and elements may have used one too. Put on one zero, their energies agreed within 0.13 meV per atom in nine of ten, but about one magnetic run in fifty ended in another state."}, "notes": ["The moments are spins alone, and a site's is that within a sphere whose radius is about 0.4 of its atom's shortest bond.", "A label such as S3 counts that element's sites, in the structure's order.", "Without a U, the gap in r²SCAN+rVV10 of a compound with moments on an open d shell can be several times too narrow."], "caution": "Some of these results are doubtful; see the notes after them.", "values": {"magnetic_order": "antiferromagnetic", "kind_of_order_is_decided_in_this_method": true, "net_moment_μB_per_formula_unit": 0.0, "site_moments_μB": {"Mn": [4.06, -4.06], "S3": [0.04, -0.04]}, "list_of_orders": [{"order": "the ground state's order (spins opposed in all of the Mn–Mn pairs at 4.20 Å, half at 7.34 Å and half at 7.97 Å)", "energy_meV_per_magnetic_atom": -47}, {"order": "spins opposed in none of the Mn–Mn pairs at 4.20 Å, all at 7.34 Å and all at 7.97 Å", "energy_meV_per_magnetic_atom": -5.4}, {"order": "spins opposed in none of the Mn–Mn pairs at 4.20 Å, all at 7.34 Å and half at 7.97 Å", "energy_meV_per_magnetic_atom": -4.4}, {"order": "spins opposed in none of the Mn–Mn pairs at 4.20 Å, none at 7.34 Å and all at 7.97 Å", "energy_meV_per_magnetic_atom": -4.3}, {"order": "parallel spins", "energy_meV_per_magnetic_atom": 0}]}, "structure": {"cell": {"a": 4.191, "b": 14.064, "c": 14.505}, "sites": [["Ba", "4c", 0, 0.1114, 0.25], ["Sr", "8f", 0, 0.3685, 0.0507], ["Mn", "4c", 0, 0.8414, 0.25], ["S", "4a", 0, 0, 0], ["S", "4c", 0, 0.4329, 0.25], ["S", "8f", 0, 0.2675, 0.6258]], "relaxed_in": "r²SCAN+rVV10", "starting_structure": "a calculated one from the Alexandria database"}, "ground_state": {"method": "r²SCAN+rVV10", "program": "dft", "energy_above_hull_meV_per_atom": 41}, "notes_on_the_results": {"notes": ["By their coarse meshes of k-points, the list's energies can be several meV off.", "Spins are opposed in all of the Mn–Mn pairs at 4.19 Å. The spins form (110) layers 1.3 to 2.7 Å apart, two up and two down.", "This is the lowest state found from seven collinear starts. The list's distances and energies, per Mn, are from rougher runs with fewer k-points, on the structure relaxed from parallel spins. With the two compared states relaxed and with the full k-points, this state lies 49 meV per Mn below parallel spins. The list leaves out further states, from −3.0 up."]}}